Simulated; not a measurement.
{"formula": "PtF5", "space_group": "C2/c", "property": "magnetic ground state among collinear orders", "method": {"name": "r²SCAN+rVV10", "program": "dft", "known_error": "On insulators without a U in our tests, it told rightly whether a magnet has a net moment or is an antiferromagnet in 124 of 135, missed measured ordered moments by 0.4 μB on average, and gave an order to 9 of 22 that really have none. Its competing phases and elements may have used any of our builds. Put on one zero, their energies agreed within 0.13 meV per atom in nine of ten, but about one magnetic run in fifty ended in another state."}, "notes": ["The moments are spins alone, and a site's is that within a sphere whose radius is about 0.4 of its atom's shortest bond.", "A label such as F2 counts that element's sites, in the structure's order.", "The values with spin–orbit coupling rest on a further run, with no atom moved and the spins started along c. All the others leave it out.", "Without a U, the gap in r²SCAN+rVV10 of a compound with moments on an open d shell can be several times too narrow.", "The magnetic orders were compared without spin–orbit coupling, which is strong on Pt, and can change which is lowest."], "caution": "Some of these results are doubtful; see the notes after them.", "structure": {"cell": {"a": 9.4, "b": 4.832, "c": 7.105, "beta": 112.1}, "sites": [["Pt", "4a", 0, 0, 0], ["F", "4e", 0, 0.178, 0.25], ["F", "8f", 0.0933, 0.319, 0.9492], ["F", "8f", 0.1943, 0.1494, 0.6447]], "relaxed_in": "r²SCAN+rVV10", "starting_structure": "a calculated one from the Alexandria database"}, "values": {"magnetic_order": "antiferromagnetic", "kind_of_order_is_decided_in_this_method": true, "net_moment_μB_per_formula_unit": 0.0, "site_moments_μB": {"Pt": [0.34, -0.34], "F2": [0.12, -0.12], "F3": [0.12, -0.12]}, "with_spin_orbit": {"sizes_of_spin_moments_μB": {"Pt": 0.3}}, "without_it_on_the_same_k_points": {"sizes_of_spin_moments_μB": {"Pt": 0.34}}, "list_of_orders": [{"order": "the ground state's order (spins opposed in none of the Pt–Pt pairs at 3.55 Å, none at 4.83 Å and all at 5.29 Å)", "energy_meV_per_magnetic_atom": -2.5}, {"order": "spins opposed in half of the Pt–Pt pairs at 3.55 Å, none at 4.83 Å and 3/4 at 5.29 Å", "energy_meV_per_magnetic_atom": -2.0}, {"order": "spins opposed in all of the Pt–Pt pairs at 3.55 Å, none at 4.83 Å and half at 5.29 Å", "energy_meV_per_magnetic_atom": -1.5}, {"order": "parallel spins", "energy_meV_per_magnetic_atom": 0}]}, "ground_state": {"method": "r²SCAN+rVV10", "program": "dft", "energy_above_hull_meV_per_atom": 15}, "notes_on_the_results": {"notes": ["By their coarse meshes of k-points, the list's energies can be several meV off.", "Another structure of this formula, one from the Materials Project in space group P2_1/c, lies 11 meV per atom below the crystal.", "Spins are parallel out to 4.83 Å, and opposed in all of the Pt–Pt pairs at 5.29 Å and in none at 6.00 Å. The spins form alternating (100) layers, 4.4 Å apart.", "This is the lowest state found from 15 collinear starts. The list's distances and energies, per Pt, are from rougher runs with fewer k-points, on the structure relaxed from parallel spins. With the two compared states relaxed and with the full k-points, this state lies 2.5 meV per Pt below parallel spins. The list leaves out further states, from +0.1 up."]}}